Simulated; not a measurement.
{"formula": "Ca3WO6", "space_group": "P2_1/c", "property": "relaxed structure and ground state", "method": {"name": "vdW-DF-cx", "program": "VASP 6.6.1", "in_general": "The crystal is relaxed with density functional theory in VASP, a plane-wave PAW code, using vdW-DF-cx, a nonlocal van der Waals functional, with spin. DFT starts from a learned potential's guess (PET-MAD or PET-OMat) where that lies near the starting structure, and from the starting structure too where the guess goes far. A few collinear magnetic orders are tried wherever a moment survives, and the relaxation keeps the starting symmetry unless such an order lowers it. All this is at 0 K, for perfectly ordered crystals, without zero-point energy, spin–orbit coupling or a Hubbard U. VASP gives the energies, forces and stresses, and our own optimiser moves the atoms and the cell, with the stress corrected for the finite cutoff."}, "values": {"volume_Å3_per_atom": 12.74, "density_g_per_cm3": 5.21, "formation_energy_eV_per_atom": -2.966, "band_gap_eV": 3.21, "least_direct_gap_eV": 3.41, "magnetic_order": "none"}, "structure": {"cell": {"a": 5.509, "b": 5.805, "c": 9.664, "beta": 124.45}, "sites": [["Ca", "2a", 0, 0, 0], ["Ca", "4e", 0.2259, 0.0595, 0.743], ["W", "2d", 0.5, 0, 0.5], ["O", "4e", 0.1633, 0.1758, 0.4491], ["O", "4e", 0.2598, 0.7237, 0.427], ["O", "4e", 0.3916, 0.0553, 0.2743]], "relaxed_in": "vdW-DF-cx", "starting_structure": "a measured one from the Crystallography Open Database", "before_relaxation": {"space_group": "P2_1/c", "cell": {"a": 5.552, "b": 5.81, "c": 9.728, "beta": 124.61}, "sites": [["Ca", "2a", 0, 0, 0], ["Ca", "4e", 0.2294, 0.0569, 0.7442], ["W", "2d", 0.5, 0, 0.5], ["O", "4e", 0.1676, 0.1755, 0.4505], ["O", "4e", 0.2641, 0.7248, 0.4306], ["O", "4e", 0.387, 0.0526, 0.2746]]}}, "measured": ["Measured at an unlisted temperature: a = 5.552 Å, b = 5.810 Å, c = 9.728 Å and β = 124.61° (Day et al., Journal of Solid State Chemistry, 2011; COD 1563081). The relaxed volume is 1.3% smaller. In the measured cell, the relaxed fractional coordinates put every atom within 0.04 Å of its measured place."], "notes_on_the_results": {"notes": ["Relaxed Ca₃WO₆: space group P2_1/c, 20 atoms in the primitive cell, 12.74 Å³ per atom, 5.21 g/cm³", "Neighbours: Ca1 has 6 O (2 at 2.26, 2 at 2.31 and 2 at 2.32 Å) [CaO₆ octahedron, angles 85 to 95°]. Ca2 has 8 O at 2.30 to 2.98 Å [1 more O at 3.38 Å]. W has 6 O (2 at 1.92, 2 at 1.93 and 2 at 1.94 Å) [WO₆ octahedron]. O1 has 1 W at 1.92 Å and 4 Ca (2 at 2.26 to 2.32 and 2 at 2.69 to 2.74 Å). O2 has 1 W at 1.94 Å and 4 Ca (3 at 2.32 to 2.54 and 1 at 2.98 Å). O3 has 1 W at 1.93 Å and 3 Ca (1 at 2.30, 1 at 2.31 and 1 at 2.37 Å). The shortest Ca–Ca distance is 3.21 Å and Ca–W 3.28 Å.", "Formation energy: −2.966 eV per atom, from fcc Ca (space group Fm-3m), bcc W (space group Im-3m) and O₂ molecules.", "Magnetism: no moments survive from a start with parallel spins.", "Band gap (vdW-DF-cx): 3.21 eV, indirect, from the zone-boundary point k = (0.5, 0, 0) to Γ. The least direct gap is 3.41 eV, at Γ. Here k is in the reciprocal axes of the conventional cell."]}, "run_times": {"this_calculation": ["VASP, vdW-DF-cx single point, 2 runs (20 atoms): 85 s (24 k-points, spin-polarised, light settings) and 2.5 min (90 k-points) on 32 vCPUs (Intel Xeon).", "The learned potential PET-OMat, finite-difference Hessian to precondition DFT's relaxation (20 atoms): 10 s on 4 vCPUs (Intel Xeon).", "VASP, vdW-DF-cx relaxation (20 atoms, 24 k-points, 3 steps): 2.7 min on 32 vCPUs (Intel Xeon).", "VASP, vdW-DF-cx single point with band energies (20 atoms, 36 k-points, bands at 147 k-points): 4.8 min on 32 vCPUs (AMD EPYC).", "Together these used 6.1 vCPU-hours."]}}